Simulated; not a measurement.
{"formula": "Hf5Ni2Pt", "space_group": "Ibam", "property": "optical response and colour of a metal", "method": {"name": "r²SCAN", "program": "dft", "known_error": "In our tests on 21 metals, its reflectance near 633 nm missed the measured one by 4 percentage points in the median, but by 19 to 28 in copper, TiN and AuAl₂, and in an earlier test by 38 in VN."}, "notes": ["The spectrum is that of independent particles, without local fields or spin–orbit coupling. The free electrons' damping isn't calculated, but taken as 0.1 eV. The transitions between bands are smeared by 0.1 eV, and their lifetimes, which would smooth peaks and dips, are left out.", "A reflectance is a flat surface's at normal incidence, and the colour is that of its mirror reflection in daylight. They and ε are means over polarisations. The film is free-standing and has that mean ε, and the sunlight is AM1.5G. The sphere is far smaller than the wavelength, and a value for a range is a mean over photon energy.", "The lowest plasmon is taken as the first energy at which ε₁ rises through zero with an ε₂ under 2, or under 5 if that zero is sharp. The strongest peak of energy loss can lie far higher. Over 8 eV ε₁ often grazes zero, so the plasmon can be many eV wide, and another zero could have counted. Its energy hasn't been tested against measurement."], "structure": {"cell": {"a": 6.336, "b": 6.8, "c": 13.5}, "sites": [["Hf", "4c", 0, 0, 0], ["Hf", "16k", 0.1652, 0.3328, 0.1478], ["Ni", "8j", 0.1259, 0.6356, 0], ["Pt", "4a", 0, 0, 0.25]], "relaxed_in": "r²SCAN", "starting_structure": "a calculated one from the Alexandria database"}, "values": {"unscreened_plasma_energy_of_free_electrons_eV": 2.23, "least_unscreened_plasma_energy_over_polarisations_eV": 1.51, "polarisation_of_plasmon_and_onset": "along b", "lowest_plasmon_eV": 16.79, "interband_onset_eV": null, "reflectance_percent": {"450 nm": 48, "550 nm": 53, "633 nm": 58, "650 nm": 58}, "permittivity_at_633_nm": {"ε1": -3.1, "ε2": 22}, "interband_ε2": {"0.5 eV": 87, "0.75 eV": 61, "1 eV": 45, "1.25 eV": 36, "1.5 eV": 28, "2 eV": 21, "3 eV": 13, "5 eV": 9.7}, "plasmonic_quality_−ε1/ε2_at_633_nm": 0.14, "colour_CIELAB": {"L*": 78, "a*": 3, "b*": 6, "C*": 6}, "sunlight_absorbed_by_an_opaque_piece_percent": 41, "daylight_through_a_10_nm_film_percent": 25, "width_of_hyperbolic_range_eV": 0.0, "absorption_of_a_small_sphere_in_water_um2_per_um3": {"400 to 700 nm": 16, "700 to 1350 nm": 4.5}, "mean_interband_ε2_from_800_to_2500_nm": 48}, "ground_state": {"method": "r²SCAN", "program": "dft", "energy_above_hull_meV_per_atom": 45, "magnetic_order": "none"}, "notes_on_the_results": {"notes": ["The free electrons' plasma energy is 2.23 eV (2.5 along a, 2.5 along b and 1.5 along c). The plasmon is given for light polarised along b, where the crystal conducts best. That polarisation's ε₁ first rises through zero at 3.98 eV, but with an ε₂ of 8.7 that is too damped to count as a plasmon. The lowest zero that is sharp, or has little loss, is the plasmon at 16.79 eV.", "For light polarised along b, the ε₂ of the transitions between bands is already over 1 at 0.3 eV, the lowest energy that is looked at, so no onset is given. A clear window, in which it stays under 1 just above the plasmon, is looked for only where the plasmon lies under 5 eV.", "At 633 nm, depending on the polarisation, it reflects 60% along a, 58% along b and 56% along c, a contrast of 4 points.", "The absorption of a small sphere of it in water has no strong, clear peak between 0.5 and 5 eV, but rises to 50 μm² per μm³ by 5 eV. The sphere's plasmon needs ε₁ near −3.5 and a small ε₂.", "From 2.28 eV to 5.03 eV, ε₁ is negative for one polarisation and positive for another, and that is the widest of several such stretches. But to count as hyperbolic it has to be larger in size than ε₂ in both, and no such range is 0.05 eV wide. Within that stretch it comes nearest at 3.38 eV, where ε is −3.5 + 14i along a, −1.9 + 11i along b and 3.4 + 13i along c."]}, "run_times": {"this_property": ["r²SCAN single point with independent-particle optics (16 atoms, 240 k-points, 120-point k-mesh for the optics, 350 bands, k·p interpolation between the k-points): 2.8 min on 16 vCPUs (Intel Xeon)."]}}